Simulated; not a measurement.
{"film": "amorphous In–Sn–Zn oxide (In:Sn:Zn = 1:1:1)", "defect": "one added H", "series": "Added H atoms in amorphous In–Sn–Zn oxide (In:Sn:Zn = 1:1:1), from site to site", "method": "Plane-wave PAW DFT in our DFT code, at the one k-point (¼, ¼, ¼) and at the film's own fixed lattice. r²SCAN found the structures, with the middle of a smooth cutoff at 330 eV in the searches and then at 540 eV. HSE06, DD-PBE0 and HISS are single points at those structures, at 510 eV. DD-PBE0 has 1/ε∞ = 0.256 of exact exchange, by the film's calculated ε∞, and HISS is a double range-separated hybrid. An even number of electrons was relaxed without spin, and then tested for a lower magnetic state in r²SCAN, but in the hybrids only at saddles with a narrow gap. \"HSE06, relaxed\" is no single point, but has each structure converged again in HSE06. At each charge DFT relaxed starting structures about the site, and for a full shell that stayed there a learned potential proposed more. The lowest form at the site was taken, which needn't be the lowest in the cell. Where hops were searched, it then settled, step by step, into any lower minimum that it reaches with its electrons kept, either over less than 0.2 eV or, if that minimum is no hop away, by a way no higher than its lowest hop. Values are for the settled form unless they say otherwise. H was searched throughout one sphere, of radius 3.5 Å about an O, so its forms lie at different places. At +1 it's a hydroxyl. At −1 it was searched as H⁻ on metal, and separately as a hydroxyl beside two electrons that metals trap within 4.2 Å of the H, and a level takes the lower of those in each method unless it says otherwise. That second search mostly began by drawing two metals together as the O between them made way, or by making room for a lone pair on any Sn, Sb or Ge. It had no learned potential, hops or settling, so how fast its form arises is unknown, and charge 0 wasn't started from it. A formation energy has the Fermi level at the conduction edge, counts O from ½O₂ and H from ½H₂ at rest, and has Kumagai and Oba's correction for a charge's images. A level (q/q′) is the Fermi level at which those charges tie. Levels are counted from the same method's conduction edge in the perfect cell, with its atoms at rest, so a negative one is in the gap and a positive one in the band. That edge is at Γ, from a 2×2×2 mesh. Electrons that spread over more than a quarter of the atoms are the band's, and give no value. Atoms' shares and charges, lengths and harmonic wavenumbers are r²SCAN's. A free energy adds the ideal gas and three modes for each atom that comes or goes, and no other change in the film's vibrations or edges. To see whether the glass itself had relaxed, each full shell's form was undone, with any missing O put back in the best of up to 25 holes. A form one hop away wasn't, and may include such a gain. It's the end of one of the lowest few hops, and others may end lower. A metal counts as bonded to O and to H within 2.65 and 2.45 Å for In, 2.6 and 2.35 Å for Sn and 2.5 and 2.25 Å for Zn. A bond to O is broken or made if it passes that by 0.15 Å on both sides. Coordinates are in Å from the O, the vacant site, the H or the middle of two H.", "film's_making": "The film is modelled by 6 cubic and periodic cells of 150 atoms, with no surface and no hydrogen of their own. They're fully oxidised (In at +3, Sn at +4, Zn at +2), so no cation dopes them, and they have no carriers. A learned potential cooled each from a melt, at 30 K/ps from 1,900 to 700 K, at no pressure. Its cations began mixed at random, and cells so small can't show whether they would separate. 1 more of this film's cells was dropped for beginning to crystallise. r²SCAN relaxed the cells to zero pressure, though a cube keeps a shear stress, mostly of 1 to 2 GPa, and aged them: it put a vacancy (neutral, and +2) or a proton at each O, or a hydride beside each metal atom, relaxed, undid that and relaxed again, and kept forms that were over 0.04 eV lower with no O–O or metal–metal bond. A wider search can still find lower ones. A sputtered or ALD film isn't made so, and its structure may differ.", "known_errors": "A random sample of defects was repeated, across some tens of amorphous oxides of In or Sn with various other cations. At the same structures, 34 r²SCAN levels differed in VASP by 0.03 eV, and 70 formation energies by 0.05 (root mean squares; 2 and 4% of the gap). From each method's conduction edge, 136 levels lay on average 0.53 eV higher in r²SCAN than in the RPA with G₀W₀'s edge, and 0.38 higher in HSE06 (20 and 14% of G₀W₀'s gap). DD-PBE0's and HISS's differed from the RPA's by 2 and 4% of it (root mean squares), though their gaps are 19 and 23% wider. None of those was a one-electron level, or that of a hydroxyl's own search. At 16 sites in ten oxides with other cations than In, Ga and Zn, about 50% more starts were added to r²SCAN's search for a hydroxyl at −1. Fourteen kept their energy within 0.05 eV. One came out 0.09 eV higher, and one 0.74 lower, which lowers its level by about a third of r²SCAN's gap. The following tests are of the same methods in amorphous In–Ga–Zn oxides. At 34 sites r²SCAN's search was repeated with twice the effort and another seed. Of their 60 forms, 49 kept their energy within 0.05 eV. Seven came out lower, by up to 0.4 eV (about 30% of r²SCAN's gap), and four higher, by up to 0.75. Forms in five compositions were relaxed again in cells eight times as large, in r²SCAN at the lower cutoff and with no new search. Some bare vacancies then gave their electrons to the band, and fell by 0.4 to 1.5 eV (30% of r²SCAN's gap or more), so the small cell can hold forms that a film wouldn't. They were all three neutral ones whose filled level lay within 0.3 eV of the conduction edge, three of 13 from there to 0.7, and seven of nine at +1 within 0.6, but none of 13 deeper forms. With electrons kept at the defect, 39 levels moved by 0.05 eV (root mean square; 4% of that gap), and 81 formation energies by 0.06, but 20 others, in which more than five atoms move over 0.5 Å, by 0.18 (15%). Those tests were made before the hydroxyl was searched at −1. With about twice the starts its energy stayed within 0.05 eV at 17 of 24 sites, fell at six, by up to 0.3 eV (about 25% of r²SCAN's gap), and rose at one, by 0.4. A site then also starts from the whole cell's other minima, which lowered about one in eight, by a median of 0.3 eV and up to 1.2. Others may be missed by as much. In cells eight times as large, 20 forms with two electrons trapped beside one H were relaxed again too. Five of the nine whose filled level lay over r²SCAN's conduction edge or within 0.3 eV of it gave them to the band, but none of 11 deeper ones. With their electrons kept, their levels moved by 0.05 eV (root mean square; 3% of r²SCAN's gap). With the hydroxyl, 13 r²SCAN levels differed in VASP by 0.02 eV (2% of the gap), and 11 lay on average 0.57 eV over the RPA's, HSE06's 0.36 over, DD-PBE0's 0.04 under and HISS's 0.06 over (19, 12, 1 and 2% of G₀W₀'s gap). The correction for images puts its whole charge at the H, which by a model of two point charges lowers its level by about 0.02 eV.", "lab_check": "Nothing that this method gives for defects in this film has been checked against measurements. Against six measured amorphous oxides with Sn or Mg, HSE06's gaps were on average 31% too narrow, and HISS's and DD-PBE0's 12 and 15% off (root mean squares). What follows is of the same method in oxides of In, Ga and Zn alone. We found no measured thermodynamic level or formation energy of this defect in an amorphous film, so those and their trends with composition are unchecked. r²SCAN and HSE06 make H a shallow donor in crystalline ZnO, In₂O₃ and β-Ga₂O₃, as H or muonium is observed to be, while DD-PBE0 and HISS put its (+1/−1) level 0.3 eV under β-Ga₂O₃'s conduction edge. In dense amorphous InGaZnO₄ each method makes the lowest H⁺ stabler than the lowest H⁻ up to the conduction edge, in all eight cells, and in HSE06 no neutral atom was stable at any of 58 sites, as measured carriers and muons imply. A hydroxyl beside two trapped electrons, which was searched after that check, is stabler than the cell's lowest H⁺ at the edge in one of them in DD-PBE0 and HISS, and in none in r²SCAN or HSE06. With no bar set, H⁻'s filled level there (at the 50 or so sites where it stood out from the valence band) was on average 27% shallower in HSE06 than a measured state that grows with H but may be OH's, and 3 to 6% deeper in HISS and DD-PBE0. Five of hydrogen's harmonic wavenumbers in crystalline ZnO and In₂O₃ were 5.3% from measured ones in r²SCAN (root mean square, with the stretches' anharmonicity taken out), which just misses our bar of 5%. HSE06's gap of amorphous InGaZnO₄ is 21% under measured ones, and DD-PBE0's and HISS's are 8 to 9% over.", "cell": {"atoms": "In20 Sn20 Zn20 O90", "side_Å": 12.32, "film's_density_g/cm³": 6.49}, "site": "cell 4, site 68, an O that was chosen at random, apart from its cell's others", "cell's_gap_eV": {"r²SCAN": 1.08, "HSE06": 2.17, "DD-PBE0": 2.92, "HISS": 3.11, "HSE06, relaxed": 2.24}, "calculated_static_permittivity_in_the_correction": 15.0, "charges": [{"charge": "+1", "starting_structures": "59, of which 10 went to another place or bonding", "hydrogen_is": "a hydroxyl", "hydrogen": [{"nearest_O_Å": 0.993, "next_O_Å": 1.74, "between_those_O_Å": 2.72, "nearest_O's_metals": "Zn at 2.07 Å (4 O), In at 2.15 Å (6 O), In at 2.26 Å (6 O)", "Bader_charge_e": 0.62}], "from_the_chosen_site_Å": 1.38, "film's_change": {"furthest_move": "In by 1.28 Å", "move_over_0.5_Å": "1 In", "bonds_broken": "1 In–O", "bonds_made": "3 In–O"}, "atoms_within_3.5_Å_xyz": "H 0.00 0.00 0.00; O -0.40 -0.88 -0.21; O 0.58 1.64 0.09; Zn 0.34 -2.07 1.31; In -2.37 -0.55 0.60; O 1.38 -0.47 2.04; In 0.55 -1.08 -2.26; O 2.29 -0.46 -1.28; O 0.32 1.16 -2.49; Zn -1.22 2.00 -1.54; In 0.51 1.49 2.38; O -1.49 0.74 2.35; O -2.51 1.42 -0.16; Sn 2.07 1.55 -1.40; O -1.34 -2.10 2.39", "H's_wavenumbers_cm⁻¹": [3190, 1191, 953], "formation_energy_eV": {"r²SCAN": -1.2, "HSE06": -1.0, "DD-PBE0": -0.68, "HISS": -0.54, "HSE06, relaxed": -0.94}, "of_which_the_images'_correction_in_r²SCAN_eV": 0.07, "a_lower_form_one_hop_away": {"hop": "the proton moves to another O", "barrier_in_r²SCAN_eV": 1.15, "formation_energy_eV": {"r²SCAN": -1.59, "HSE06": -1.5, "DD-PBE0": -1.18, "HISS": -1.14, "HSE06, relaxed": -1.43}}, "to_add_for_a_free_energy_eV": {"for its H, against 0.05 bar of H₂": {"100 °C": 0.45, "250 °C": 0.57}}}, {"charge": "0", "searched_without": "any start from the hydroxyl beside trapped electrons, which with one electron may be a form too, and the lowest", "starting_structures": "2, of which 2 gave electrons to the conduction band", "no_form": "r²SCAN found none here, and the hybrids weren't tried."}, {"charge": "−1", "searched_as": "H⁻ on metal", "starting_structures": "45, of which 5 went to another place or bonding and 13 gave electrons to the conduction band", "hydrogen_is": "H on metal", "hydrogen": [{"nearest_O_Å": 2.41, "its_metals": "Zn at 1.72 Å (4 O), In at 1.87 Å (5 O)", "Bader_charge_e": -0.44}], "from_the_chosen_site_Å": 2.44, "film's_change": {"furthest_move": "In by 1.31 Å", "move_over_0.5_Å": "1 In", "bonds_broken": "1 In–O", "bonds_made": "2 In–O"}, "atoms_within_3.5_Å_xyz": "H 0.00 0.00 0.00; Zn 0.89 -1.29 -0.69; In -1.80 -0.45 -0.27; O 2.36 -0.41 0.25; Zn 1.89 1.33 1.00; O -0.79 -2.39 -0.20; O 1.08 2.31 -0.44; O 0.31 1.30 2.23; O -1.91 1.61 -0.83; O -1.39 -0.62 -2.39; O -2.13 -0.80 1.88; In -0.69 2.95 0.32; In -0.29 -0.51 3.15; O 1.28 -1.83 -2.53", "H's_wavenumbers_cm⁻¹": [1467, 1253, 554], "highest_filled_Kohn–Sham_level_with_over_8%_on_H,_where_near_or_over_the_valence_edge_eV": {"r²SCAN": -0.58, "HSE06": -1.42, "DD-PBE0": -2.15, "HISS": -2.19, "HSE06, relaxed": -1.54}, "formation_energy_eV": {"r²SCAN": 1.66, "HSE06": 1.45, "DD-PBE0": 1.11, "HISS": 0.93, "HSE06, relaxed": 1.4}, "of_which_the_images'_correction_in_r²SCAN_eV": 0.08, "to_add_for_a_free_energy_eV": {"for its H, against 0.05 bar of H₂": {"100 °C": 0.32, "250 °C": 0.44}}}, {"charge": "−1", "searched_as": "a hydroxyl beside two trapped electrons", "starting_structures": "121, of which 11 went to another place or bonding, 88 gave electrons to the conduction band and 2 trapped their charge elsewhere in the film. The structure given was relaxed from a minimum of another search in this cell", "hydrogen_is": "a hydroxyl", "hydrogen": [{"nearest_O_Å": 1.023, "next_O_Å": 1.6, "between_those_O_Å": 2.62, "nearest_O's_metals": "Sn at 2.15 Å (6 O), In at 2.40 Å (6 O), Zn at 2.43 Å (5 O), Sn at 2.45 Å (5 O)", "Bader_charge_e": 0.62}], "trapped_electrons": {"of_the_highest_filled_level": "Sn with 5 O has 22% (and gains 0.83 e), In with 4 O has 5% (and gains 0.15 e)", "closest_of_those_metals": "Sn–In at 2.88 Å, against 3.08 in the perfect film"}, "from_the_chosen_site_Å": 1.96, "film's_change": {"furthest_move": "O by 1.33 Å", "move_over_0.5_Å": "3 O, 1 In and 2 Zn", "bonds_broken": "1 In–O, 1 Sn–O and 2 Zn–O", "bonds_made": "2 In–O and 2 Zn–O"}, "atoms_within_3.5_Å_xyz": "H 0.00 0.00 0.00; O 0.44 0.92 0.07; O -0.60 -1.47 -0.19; Zn -1.31 1.49 -1.51; O 0.20 0.59 -2.50; In 0.33 0.72 2.47; Sn 1.95 0.99 -1.45; In 0.36 -1.65 -2.04; O 2.19 -0.98 -1.20; O 1.15 -1.25 2.10; O -2.59 0.86 -0.11; In -2.48 -1.14 0.61; O -1.64 -0.01 2.40; Zn 0.08 -2.63 1.26; O 2.26 1.34 1.96; Sn 0.54 3.33 0.51; In 3.18 -0.52 1.18; O -0.78 2.60 2.16", "H's_wavenumbers_cm⁻¹": [2585, 1273, 993], "trapped_electrons'_Kohn–Sham_level_eV": {"r²SCAN": 0.18, "HSE06": -0.28, "DD-PBE0": -0.96, "HISS": -0.71, "HSE06, relaxed": -0.56}, "formation_energy_eV": {"r²SCAN": 1.26, "HSE06": 1.14, "DD-PBE0": 0.82, "HISS": 0.84, "HSE06, relaxed": 1.07}, "of_which_the_images'_correction_in_r²SCAN_eV": 0.12, "relaxed_at_+1,_in_r²SCAN_at_the_lower_cutoff": {"over_the_form_given_at_+1_eV": 0.0, "film's_furthest_atom_from_its_first_place_Å": 1.28}}], "level_(+1/−1)_from_the_conduction_edge_eV": {"r²SCAN": 1.23, "HSE06": 1.07, "DD-PBE0": 0.75, "HISS": 0.69, "HSE06, relaxed": 1.0}, "that_level_with_each_form_at_−1_eV": {"searched as H⁻ on metal": {"r²SCAN": 1.43, "HSE06": 1.22, "DD-PBE0": 0.89, "HISS": 0.74, "HSE06, relaxed": 1.17}, "searched as a hydroxyl beside two trapped electrons": {"r²SCAN": 1.23, "HSE06": 1.07, "DD-PBE0": 0.75, "HISS": 0.69, "HSE06, relaxed": 1.0}}, "that_level_with_the_lower_forms_one_hop_away_eV": {"r²SCAN": 1.43, "HSE06": 1.32, "DD-PBE0": 1.0, "HISS": 0.99, "HSE06, relaxed": 1.25}, "stable_charge_at_the_conduction_edge,_before_any_hop": {"r²SCAN": "+1", "HSE06": "+1", "DD-PBE0": "+1", "HISS": "+1", "HSE06, relaxed": "+1"}, "those_methods_agree_on_it": true, "notes": ["In the second form at −1, in r²SCAN and HSE06, the highest filled level lies over the conduction edge or within 0.3 eV of it, so in a larger cell the band may take its electrons."], "note_on_the_runs": "A run of rough relaxations has up to four, with the time of all and the steps of the longest.", "run_times": ["rough r²SCAN relaxations of a search, in our DFT code, 68 runs (150 to 151 atoms): 56 to 2,321 s each on 4 vCPUs (AMD EPYC, Intel Xeon).", "relaxations with a learned potential, and not DFT, 2 runs (151 atoms): 7 to 9 s each on one shared H100.", "r²SCAN relaxation and single point, in our DFT code, 7 runs (150 to 151 atoms): 123 to 342 s each on 8 vCPUs (AMD EPYC, Intel Xeon).", "single points in HSE06, DD-PBE0, HISS, with the search for lower states, in our DFT code, 3 runs (150 to 151 atoms): 41 to 56 s each on one H100.", "HSE06 relaxation and single point, in our DFT code, 3 runs (150 to 151 atoms): 21 to 32 s each on one H100.", "r²SCAN force constants by finite differences, in our DFT code, 3 runs (151 atoms): 250 to 317 s each on 8 vCPUs (AMD EPYC, Intel Xeon).", "single points in HSE06, DD-PBE0, HISS, with the search for lower states, in our DFT code (151 atoms): 723 s on 16 vCPUs (AMD EPYC).", "HSE06 relaxation and single point, in our DFT code (151 atoms): 322 s on 16 vCPUs (AMD EPYC).", "the molecule H₂ in each method, in our DFT code (2 atoms): 73 s on one H200.", "single points in r²SCAN, HSE06, DD-PBE0, HISS, with the search for lower states, in our DFT code (150 atoms): 2,543 s on 32 vCPUs (Intel Xeon).", "single points in HSE06, with the search for lower states, in our DFT code (150 atoms): 622 s on 32 vCPUs (AMD EPYC)."]}